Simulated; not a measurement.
{"material": "amorphous SiO₂/largely crystalline HfO₂ with an oxide layer of 50% Mg and 50% Y", "family": "dipole layers between amorphous silica and largely crystalline hafnia", "design": {"dopant": "Mg", "codopant": "Y", "share": 50}, "added_cations_1e14_per_cm2": {"Mg": 3.63, "Y": 3.63}, "method": "Learned potentials made this structure. NEP89 quenched the two films, and PET-MAD relaxed them, and then, with every mass set to 25 u, melted the middle of the stack at 5000 K, held it at 3200 K for 4.5 ps, cooled it to 1400 K in 9 ps and then to 100 K, and relaxed it. r²SCAN at 500 eV (PAW, Γ point, dipole correction) then relaxed it for up to 12 steps, towards 0.12 eV/Å. Atoms tagged 0 stayed where the potentials put them, and those tagged 2 moved as one body. The undoped stacks' and crystalline oxides' values were calculated beforehand in the DFT code, with the same PAW files. A threshold shift is the vacuum step of a blank, which is the same stack with a layer of HfO₂, less this stack's.", "check_against_measurements": "This method missed its check: for six elements, differences between mean shifts were 0.32 V off, where 0.25 was allowed and predicting no change gives 0.44. That supports a large change's direction, and not its size. The other quantities are unchecked. Measured with Y alone, in other stacks: −0.14 V for 0.1 nm of its oxide, and −0.22 V for 0.7 nm (Zheng et al., IEEE Transactions on Electron Devices, 2022).", "limits": "There is no silicon channel, gate metal or fixed charge, and the layer was put at the interface by hand. The potentials have no explicit long-range electrostatics. PET-MAD's energies favour large dipoles more than r²SCAN's do, so it probably exaggerates differences between layers. The slab's free faces can set its gap. The melt's height is fixed by an assumed volume for each oxide, which the added thickness mostly repeats.", "note": "This is one small glass. Its step scatters from glass to glass by 0.6 to 1.2 V, depending on the layer, so only the mean of many is a prediction. A state's shares are as the DFT code divides it among the atoms, and another division would give other shares.", "zero_of_the_shifts": "The blank only adds HfO₂ to HfO₂, which should shift nothing, yet its vacuum step lies 0.26 ± 0.05 V from that of the stack with no layer, for an unknown cause. So the zero of these shifts is unsure by about that much, and those from the blank were mostly more negative than the measured ones.", "threshold_shift_of_all_cells_V": {"mean": -0.422, "standard_error": 0.072, "cells": 128, "mean_from_the_stack_with_no_layer": -0.158}, "r2SCAN": {"vacuum_step_hafnia_less_silica_eV": -1.043, "slab_gap_eV": 3.778, "highest_filled_state_shares": {"Si": 0.01, "O": 0.94, "Hf": 0.0, "Mg": 0.02, "Y": 0.02}, "lowest_empty_state_shares": {"Si": 0.0, "O": 0.4, "Hf": 0.6, "Mg": 0.0, "Y": 0.0}, "threshold_shift_V": -0.485, "largest_force_left_eV_per_angstrom": 0.058, "dopants": {"Mg": {"effective_coordination_number": 4.11, "oxygen_bond_angstrom": 2.003, "share_of_its_oxygens_on_Si": 0.77, "share_of_its_oxygens_on_Hf": 0.31}, "Y": {"effective_coordination_number": 5.51, "oxygen_bond_angstrom": 2.311, "share_of_its_oxygens_on_Si": 0.5, "share_of_its_oxygens_on_Hf": 0.67}}, "Si_O_Si_bridges": 40, "oxygens_on_one_Si": 16, "O_O_bonds": 0}, "structure_from_the_learned_potentials": {"cell_angstrom": [10.5, 10.5, 29.0], "elements": "Si O O O O O O O O O Si O Si O O Si Si Si O O O O Si O O O O O Si O O Si O O O Si Si O O O O O O O O Si O Si O O Si Si Si O Si Si Si Si O O Si O O Si O O O Si O O Si O O O Hf Hf Hf O O Hf Hf O O O O Hf O O O Hf O O Hf O O O Hf O O Hf Hf Hf O Hf O O O O Hf O Hf O O O Hf Hf O O O O Hf O Hf O Hf O O O O Hf O O O O O O O Hf O O O O Hf Hf Mg O Mg O O Y O Y Mg O O Y O O Y O Mg O", "tags": "101111111000101100001001001001001111110001001000101111111000110011000111211211111111222211121212121221211221222221112122212122121222112111211222111111111111111111", "positions_angstrom": [[6.006, 3.581, 11.817], [1.604, 3.578, 8.867], [9.176, 1.451, 9.976], [0.681, 2.44, 11.169], [8.951, 0.07, 15.03], [8.405, 9.561, 9.955], [7.096, 8.857, 12.99], [5.669, 4.761, 10.732], [5.377, 9.131, 10.814], [5.848, 6.997, 9.23], [1.526, 3.075, 7.334], [8.261, 9.441, 5.603], [10.368, 1.026, 11.036], [1.726, 1.472, 7.269], [9.544, 8.146, 11.991], [9.738, 6.926, 14.96], [8.939, 3.014, 6.249], [4.393, 4.19, 7.276], [9.164, 0.213, 7.726], [5.529, 4.785, 6.218], [3.712, 0.621, 10.823], [5.599, 0.946, 6.432], [9.341, 0.075, 6.108], [9.541, 5.914, 13.74], [7.541, 5.536, 7.787], [2.897, 3.779, 6.67], [4.632, 2.713, 11.978], [0.413, 10.182, 5.846], [8.28, 0.438, 9.046], [1.87, 6.739, 12.612], [4.138, 5.215, 8.509], [7.196, 8.347, 6.235], [10.408, 4.804, 10.857], [6.387, 5.983, 14.951], [0.853, 10.441, 10.405], [2.723, 0.737, 15.06], [1.352, 9.131, 9.638], [9.312, 3.165, 13.686], [1.435, 9.415, 8.086], [3.192, 10.084, 6.198], [8.231, 4.339, 5.546], [9.848, 0.569, 12.472], [5.116, 2.912, 7.972], [6.744, 0.899, 8.761], [8.389, 6.913, 9.978], [7.1, 5.345, 6.228], [7.702, 2.66, 7.273], [7.386, 6.855, 8.731], [2.857, 8.796, 10.096], [7.171, 6.848, 5.547], [1.161, 3.849, 10.454], [4.88, 5.83, 9.819], [4.176, 1.21, 12.276], [7.373, 2.956, 11.421], [4.139, 9.791, 9.987], [9.227, 8.239, 10.434], [5.659, 9.302, 12.399], [1.708, 10.411, 6.83], [7.702, 8.119, 7.764], [9.097, 1.572, 5.457], [5.166, 5.025, 14.354], [2.43, 4.409, 11.334], [4.488, 10.1, 8.427], [6.295, 1.896, 7.57], [0.226, 7.984, 9.789], [3.062, 0.972, 13.439], [5.653, 8.899, 6.253], [4.717, 10.113, 6.818], [10.487, 3.394, 6.76], [3.838, 6.499, 10.848], [3.01, 5.768, 12.02], [3.953, 5.599, 13.392], [4.677, 6.018, 23.542], [6.122, 9.762, 15.682], [5.111, 6.041, 17.292], [6.116, 9.522, 22.016], [4.67, 9.251, 17.192], [3.271, 9.893, 18.528], [0.705, 0.935, 17.91], [2.094, 0.816, 19.356], [2.298, 8.005, 19.29], [4.476, 4.622, 15.758], [8.577, 2.308, 19.284], [1.08, 4.251, 17.847], [2.235, 6.02, 23.491], [0.865, 2.521, 22.011], [9.928, 9.52, 23.542], [5.001, 0.771, 21.725], [5.82, 0.668, 17.773], [7.404, 4.132, 19.382], [1.146, 9.534, 19.96], [10.25, 7.771, 21.728], [7.444, 0.769, 16.175], [5.002, 7.77, 21.729], [4.061, 7.545, 18.396], [10.251, 4.271, 21.726], [10.167, 2.726, 18.12], [2.235, 2.521, 23.484], [4.743, 8.357, 13.368], [8.781, 4.269, 23.12], [6.118, 2.52, 22.021], [2.402, 4.114, 19.362], [9.928, 6.02, 23.542], [7.318, 7.733, 19.317], [9.226, 4.649, 18.779], [5.001, 4.269, 21.728], [2.277, 0.768, 21.529], [9.224, 2.502, 16.412], [0.866, 6.021, 22.016], [2.235, 9.524, 23.489], [3.529, 4.268, 23.117], [7.486, 2.523, 23.498], [7.529, 4.266, 21.535], [1.101, 0.595, 15.12], [10.447, 6.13, 18.117], [6.452, 8.015, 14.798], [7.529, 0.776, 21.536], [3.357, 2.347, 18.966], [7.528, 7.77, 21.534], [4.676, 9.52, 23.54], [3.529, 0.769, 23.114], [0.972, 2.576, 19.924], [6.115, 6.019, 22.018], [8.405, 0.017, 17.83], [3.53, 7.769, 23.118], [7.486, 9.524, 23.489], [5.484, 0.37, 12.751], [2.279, 4.272, 21.53], [9.669, 5.918, 16.26], [8.78, 7.77, 23.118], [9.929, 2.519, 23.54], [10.25, 0.77, 21.724], [0.539, 7.942, 14.986], [1.114, 7.843, 17.699], [4.676, 2.518, 23.543], [6.487, 5.997, 19.871], [6.157, 2.542, 19.848], [7.193, 0.801, 19.325], [7.486, 6.021, 23.491], [6.421, 7.751, 17.49], [1.382, 6.095, 19.761], [2.278, 7.77, 21.534], [0.866, 9.52, 22.014], [8.782, 0.77, 23.119], [9.142, 3.498, 11.812], [3.935, 4.845, 18.37], [8.969, 9.461, 13.326], [6.529, 4.559, 17.628], [6.615, 2.479, 15.756], [4.826, 2.783, 17.211], [8.468, 7.968, 15.066], [10.455, 9.776, 16.602], [10.482, 6.386, 12.116], [4.481, 7.504, 15.858], [9.147, 7.46, 18.847], [2.801, 7.837, 14.434], [6.13, 4.132, 13.398], [6.463, 9.477, 19.897], [8.22, 4.093, 15.148], [3.236, 9.733, 15.612], [10.088, 1.525, 14.245], [3.409, 1.825, 15.978]]}, "structure_after_r2SCAN": {"cell_angstrom": [10.5, 10.5, 29.0], "elements": "Si O O O O O O O O O Si O Si O O Si Si Si O O O O Si O O O O O Si O O Si O O O Si Si O O O O O O O O Si O Si O O Si Si Si O Si Si Si Si O O Si O O Si O O O Si O O Si O O O Hf Hf Hf O O Hf Hf O O O O Hf O O O Hf O O Hf O O O Hf O O Hf Hf Hf O Hf O O O O Hf O Hf O O O Hf Hf O O O O Hf O Hf O Hf O O O O Hf O O O O O O O Hf O O O O Hf Hf Mg O Mg O O Y O Y Mg O O Y O O Y O Mg O", "tags": "101111111000101100001001001001001111110001001000101111111000110011000111211211111111222211121212121221211221222221112122212122121222112111211222111111111111111111", "positions_angstrom": [[5.78, 3.537, 11.723], [1.604, 3.578, 8.867], [9.18, 1.492, 9.985], [0.837, 2.336, 11.092], [8.804, 0.238, 14.895], [8.404, 9.569, 9.936], [7.014, 9.044, 12.916], [5.63, 4.825, 10.734], [5.349, 9.222, 10.753], [5.848, 6.997, 9.23], [1.526, 3.075, 7.334], [8.261, 9.441, 5.603], [10.412, 1.011, 11.03], [1.726, 1.472, 7.269], [9.518, 8.156, 11.963], [9.617, 7.075, 14.788], [8.939, 3.014, 6.249], [4.393, 4.19, 7.276], [9.164, 0.213, 7.726], [5.529, 4.785, 6.218], [3.568, 0.653, 10.702], [5.599, 0.946, 6.432], [9.341, 0.075, 6.108], [9.389, 5.981, 13.635], [7.541, 5.536, 7.787], [2.897, 3.779, 6.67], [4.327, 2.813, 11.871], [0.413, 10.182, 5.846], [8.28, 0.438, 9.046], [1.722, 6.811, 12.481], [4.138, 5.215, 8.509], [7.196, 8.347, 6.235], [10.224, 4.63, 10.722], [6.297, 6.1, 14.628], [0.768, 10.333, 10.406], [2.551, 0.848, 14.908], [1.322, 9.068, 9.619], [9.052, 3.229, 13.282], [1.435, 9.415, 8.086], [3.192, 10.084, 6.198], [8.231, 4.339, 5.546], [9.832, 0.616, 12.446], [5.116, 2.912, 7.972], [6.744, 0.899, 8.761], [8.374, 6.907, 9.985], [7.1, 5.345, 6.228], [7.702, 2.66, 7.273], [7.386, 6.855, 8.731], [2.828, 8.772, 10.085], [7.171, 6.848, 5.547], [1.084, 3.8, 10.419], [4.845, 5.866, 9.802], [3.96, 1.28, 12.152], [7.004, 2.718, 11.22], [4.074, 9.807, 9.952], [9.218, 8.245, 10.412], [5.573, 9.448, 12.334], [1.708, 10.411, 6.83], [7.702, 8.119, 7.764], [9.097, 1.572, 5.457], [5.06, 5.11, 14.182], [2.264, 4.5, 11.292], [4.488, 10.1, 8.427], [6.295, 1.896, 7.57], [0.192, 7.92, 9.729], [2.828, 1.007, 13.274], [5.653, 8.899, 6.253], [4.717, 10.113, 6.818], [10.487, 3.394, 6.76], [3.748, 6.538, 10.757], [2.878, 5.852, 11.918], [3.834, 5.686, 13.261], [4.557, 6.288, 23.256], [5.878, 9.934, 15.421], [5.022, 6.239, 17.144], [5.996, 9.791, 21.729], [4.501, 9.46, 16.972], [3.123, 10.134, 18.3], [0.52, 1.178, 17.682], [1.933, 1.07, 19.082], [2.198, 8.272, 19.049], [4.4, 4.777, 15.613], [8.405, 2.56, 18.807], [1.019, 4.542, 17.568], [2.116, 6.29, 23.204], [0.746, 2.79, 21.724], [9.808, 9.789, 23.255], [4.881, 1.04, 21.438], [5.648, 0.833, 17.55], [7.323, 4.386, 19.093], [0.99, 9.782, 19.679], [10.13, 8.04, 21.441], [7.215, 0.839, 15.932], [4.882, 8.039, 21.442], [3.998, 7.805, 18.224], [10.132, 4.54, 21.44], [10.093, 3.022, 17.786], [2.116, 2.79, 23.197], [4.644, 8.467, 13.244], [8.662, 4.538, 22.833], [5.999, 2.789, 21.734], [2.285, 4.362, 19.108], [9.808, 6.289, 23.255], [7.22, 8.013, 19.018], [9.176, 4.906, 18.62], [4.881, 4.538, 21.441], [2.157, 1.037, 21.242], [9.398, 2.86, 15.988], [0.747, 6.29, 21.729], [2.116, 9.793, 23.202], [3.409, 4.537, 22.83], [7.366, 2.792, 23.211], [7.409, 4.535, 21.248], [0.944, 0.76, 15.024], [10.355, 6.385, 17.906], [6.325, 8.122, 14.684], [7.409, 1.045, 21.249], [3.208, 2.582, 18.697], [7.408, 8.039, 21.248], [4.556, 9.789, 23.253], [3.41, 1.038, 22.827], [0.834, 2.848, 19.643], [5.996, 6.288, 21.731], [8.234, 0.168, 17.587], [3.41, 8.038, 22.831], [7.366, 9.793, 23.202], [5.298, 0.509, 12.66], [2.159, 4.541, 21.243], [9.563, 6.108, 16.102], [8.661, 8.039, 22.832], [9.81, 2.788, 23.253], [10.13, 1.039, 21.437], [0.404, 8.092, 14.756], [1.052, 8.06, 17.446], [4.557, 2.787, 23.256], [6.374, 6.277, 19.551], [6.04, 2.804, 19.561], [7.05, 1.053, 19.052], [7.366, 6.29, 23.204], [6.348, 7.965, 17.171], [1.275, 6.354, 19.527], [2.159, 8.039, 21.247], [0.746, 9.79, 21.728], [8.662, 1.039, 22.832], [8.799, 3.274, 11.391], [3.874, 5.065, 18.22], [8.923, 9.538, 13.252], [6.477, 4.796, 17.355], [6.598, 2.641, 15.647], [4.729, 2.968, 17.015], [8.355, 8.115, 14.909], [10.274, 9.949, 16.474], [10.337, 6.264, 11.993], [4.348, 7.619, 15.686], [9.056, 7.77, 18.558], [2.662, 7.949, 14.268], [5.968, 4.093, 13.287], [6.331, 9.724, 19.627], [8.146, 4.265, 14.795], [3.052, 9.84, 15.444], [9.932, 1.751, 14.16], [3.352, 1.917, 15.761]]}, "run_times": ["melt and quench of 2 cells with the learned potential PET-MAD, 64 runs (162 atoms): 3,751 to 5,517 s each on 4 vCPUs (AMD EPYC).", "r²SCAN relaxation, 128 runs (162 atoms): 134 to 1,151 s each on 16 vCPUs (AMD EPYC, Intel Xeon).", "HSE06 single point, 4 runs (162 atoms): 426 to 586 s each on 16 vCPUs (AMD EPYC)."]}